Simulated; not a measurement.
{"formula": "YTiSbO6", "space_group": "P-31c", "property": "relaxed structure and formation energy", "method": {"name": "r²SCAN", "program": "dft", "known_error": "On oxides and halides in our tests, it missed measured formation enthalpies by 0.07 eV per atom and volumes by 1% on average. Its competing phases and elements may have used one too. Put on one zero, their energies agreed within 0.13 meV per atom in nine of ten, but about one magnetic run in fifty ended in another state."}, "notes": ["A learned potential took the relaxation's first steps, and DFT finished it. No distortion of lower symmetry was looked for, except any that an order of spins or orbitals brings, so the crystal may be unstable against one.", "The values with spin–orbit coupling rest on a further run, with no atom moved. All the others leave it out.", "The hull is built from a list of measured and predicted phases of these elements, in the same method. Most of those were relaxed by a learned potential and then loosely by DFT, which in a few left the potential's cell as it was.", "In our tests the cohesive energies of 22 transition metals missed by 0.4 eV per atom on average, and a compound carries its elements' errors in proportion.", "In a wide-gap oxide of Ti, V, Nb, Ta, Mo or W, the gap in r²SCAN is typically 0 to 15% below the measured edge of absorption, by our tests."], "values": {"formation_energy_eV_per_atom": -2.841, "energy_above_hull_meV_per_atom": 20, "cohesive_energy_eV_per_atom": 6.0, "band_gap_eV": 3.5, "gap_is_direct": false, "least_direct_gap_eV": 3.54, "density_g_per_cm3": 5.23, "volume_Å3_per_atom": 12.5, "magnetic_order": "none", "formation_energy_with_spin_orbit_eV_per_atom": -2.837, "band_gap_with_spin_orbit_eV": 3.5, "least_direct_gap_with_spin_orbit_eV": 3.53, "dimensions_of_bonding": 3, "is_polar": false, "nearest_neighbours_Å": {"Ti–O": 1.97, "Sb–O": 1.98, "Y–O": 2.31}, "neighbours": {"Y": "6 O at 2.31 Å [YO₆ octahedron]", "Ti": "6 O at 1.97 Å [TiO₆ octahedron, angles 82 to 93°]", "Sb": "6 O at 1.98 Å [SbO₆ octahedron, angles 81 to 93°]", "O": "1 Ti at 1.97 Å, 1 Sb at 1.98 Å (Ti–O–Sb 98°) and 1 Y at 2.31 Å"}, "shortest_distances_of_other_pairs_Å": {"Ti–Sb": 2.98, "Y–Ti": 3.85, "Y–Sb": 3.85}, "lowest_mixture_of_other_formulas": [{"formula": "YSbO4", "space_group": "P-1", "share_of_atoms": 0.667, "formation_energy_eV_per_atom": -2.629, "structure_is_from": "the Materials Project"}, {"formula": "TiO2", "space_group": "I4_1/amd", "share_of_atoms": 0.333, "formation_energy_eV_per_atom": -3.326, "structure_is_from": "the Materials Project"}], "energy_above_that_mixture_meV_per_atom": 20}, "structure": {"cell": {"a": 5.17, "c": 9.718}, "sites": [["Y", "2b", 0, 0, 0], ["Ti", "2c", "1/3", "2/3", 0.25], ["Sb", "2d", "2/3", "1/3", 0.25], ["O", "12i", 0.002, 0.3626, 0.1392]], "relaxed_in": "r²SCAN", "before_relaxation": {"source": "a calculated one from the Alexandria database", "space_group": "P-31c", "cell": {"a": 5.225, "c": 9.817}, "sites": [["Y", "2b", 0, 0, 0], ["Ti", "2c", "1/3", "2/3", 0.25], ["Sb", "2d", "2/3", "1/3", 0.25], ["O", "12i", 0.0031, 0.3629, 0.139]]}}, "notes_on_the_results": {"notes": ["Through its 6 O, Y shares corners with 6 Ti and 6 Sb. Through its 6 O, Ti shares edges with 3 Sb, and corners with 6 Y. Through its 6 O, Sb shares edges with 3 Ti, and corners with 6 Y.", "The formation energy is relative to hcp Y (ferromagnetic in r²SCAN, unlike the real metal; the moments lower that metal by about 40 meV per Y atom), ω-Ti (lower in r²SCAN than its usual form), rhombohedral Sb and O₂ molecules.", "The TiO₂ in the mixture lies 14 meV per atom below its usual form, which is in space group P4_2/mnm (COD 9001681).", "Another structure of this formula, one built by analogy with a form of LaTiSbO₆, in space group P312, is level with the crystal, and has nearly the same volume.", "No moments survive from a start with parallel spins.", "The band gap is indirect, from a point near k = (0.33, 0, 0) to Γ. The least direct gap lies at Γ. Here k is in the reciprocal axes of the conventional cell."]}, "run_times": {"relaxation_and_ground_state": ["The learned potential PET-MAD, first guess at the structure, which DFT may not use (18 atoms): 12 s on 4 vCPUs (Intel Xeon).", "r²SCAN single point, 3 runs (18 atoms): from 7 s (32 k-points) to 14 s (196 k-points) on 4 vCPUs (AMD EPYC), summing to 32 s.", "r²SCAN relaxation (18 atoms, 48 k-points, 4 steps): 11 s on 4 vCPUs (AMD EPYC).", "r²SCAN single point with band energies (18 atoms, 48 k-points, bands at 52 k-points): 8 s on 16 vCPUs (AMD EPYC).", "r²SCAN single point with band energies (18 atoms, 48 k-points, bands at 15 k-points): 8 s on 4 vCPUs (AMD EPYC).", "r²SCAN+SOC single point with band energies (18 atoms, 32 k-points, bands at 10 k-points): 9 s on 16 vCPUs (AMD EPYC).", "Together these used 8.7 vCPU-minutes."]}}